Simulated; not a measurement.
{"property": "XPS core-level shifts at a defect", "host": "wurtzite GaN", "formula": "GaN", "space_group": "P6_3mc", "defect": "Be on a site of Ga next to F on a site of N", "symbol": "Be_Ga–F_N(-1)", "charge": -1, "series": ["Core-level shifts of Be in wurtzite GaN", "Core-level shifts of F in wurtzite GaN", "Core-level shifts of the host's atoms around a guest on a site of Ga next to F on a site of N in wurtzite GaN"], "method": "Every value is calculated by DFT, and not measured, in the plane-wave PAW program VASP 6.6.1. The cell has 156 sites, on a lattice from r²SCAN in our DFT code, with one mean-value k-point, a cutoff of 410 eV, a finer grid for the density than usual and the PAW files Be_GW, F, Ga_d_GW and N. The start is the lowest state of this charge in an earlier search of many sites, shapes and spins, in r²SCAN and HSE06. Its relaxation is in the meta-GGA r²SCAN, as a closed shell. That state's bonds, charges and core levels are used to choose at most three atoms, within 5.5 Å of the defect. On that structure, r²SCAN, the screened hybrid HSE06 and the GGA PBEsol give each one's binding energy as the difference of two total energies (ΔSCF), without and with a whole core hole. Its electron leaves the cell, the valence electrons relax, and the atoms and the other core electrons are held. The hole has no spin, and there is no spin–orbit coupling. Such an energy holds a constant of the PAW file, so only its shift is given, from a reference in the same supercell. Our own code aligns each cell with the perfect one by its far atoms' core levels, and takes out the potential of a charged defect's images, as Kumagai and Oba's point charges (Phys. Rev. B 89, 195205) in the crystal's calculated static permittivity. Bader charges are from critic2, with the smooth valence density summed in the whole density's basins, so they can differ from all-electron ones. The warm-ups start from neutral atoms' density, which in a charged cell draws a harmless warning from VASP's mixer (BRMIX).", "definitions": "A positive shift is to a higher binding energy. It's that between two peaks of one sample, with one Fermi level, in the limit of few defects. A defect that moves the Fermi level also moves all the peaks together, which isn't counted. A charged defect's own potential is counted, with no screening by free carriers or by a nearby defect of the other sign. The initial-state part is from the Kohn–Sham core level in the ground state, and the screening part is the rest, which is negative where the electrons screen the hole better than at the reference. The final state is the one that an SCF with a closed shell reached, and there are no satellites, widths or intensities. Few atoms lie beside a dilute defect, so a shift doesn't show that its peak could be seen. A small v is a vacancy.", "lab_check": "This method missed its lab check, whose mark was a mean miss of 25%. On 36 shifts of a host's atom with one or two known bonds changed, r²SCAN's mean miss was 0.63 eV, or 56% of the measured shifts' mean size (59% in HSE06 and 52% in PBEsol). Of the 34 that were measured at 0.3 eV or more, it gave 33 the right sign and 1 almost no shift, but it gave the smaller shift of Si–H in silicon the wrong sign. All are lines of O, C, Si, Ge or As, so no metal's line was checked, and none was measured at a lone defect in a bulk crystal. They are of the same bond at a surface, at an interface or in a film, where its strain, screening and charge differ. Our shift was too large in 13 of the 14 where our defect was charged (mostly O–H), and too small in 15 of the 22 where it was neutral. On 6 shifts between two forms of a guest, mostly in heavily doped or implanted samples, r²SCAN's mean miss was 2.55 eV (89%), with every sign right. Most of that miss is from two shifts in SiO₂ between forms of opposite charge, which it made about 2.5 times too large.", "known_error": "In our tests in r²SCAN, a cell about twice as large moved 35 shifts at 16 charged defects by a mean 0.02 eV (1.5% of their mean size) and at most 0.08, and 12 shifts at 6 neutral ones by a mean 0.04 eV (6%) and at most 0.15, at a deep defect in silicon. A cutoff of 600 eV with harder PAW files for the light elements moved 20 shifts by a mean 0.01 eV (0.7%). Like atoms' core levels in the perfect cells differ by up to 0.04 eV, and mostly by under 0.01, so a shift of under 0.1 eV means little. Searching 61 defects again, with three times the random moves, found a lower state at 7 of their 183 stable charges (4%).", "notes": ["For Be 1s, r²SCAN's initial-state shifts are rough, and so are its screening parts. The whole shifts aren't affected."], "lines": [{"line": "Be 1s", "atom": "Be1", "which": "the defect's own Be", "neighbours_in_r²SCAN": "1 F at 1.63 Å and 3 N at 1.75 to 1.82 Å", "Bader_charge_in_r²SCAN_e": 1.72, "against": "the line of Be_Ga(-1) in the same crystal", "shift_eV": {"r²SCAN": 0.4, "HSE06": 0.4, "PBEsol": 0.37}, "agreement_between_methods": "The three methods agree on the sign. They span 0.03 eV, or 8% of their mean size.", "alignment_and_images_included_in_r²SCAN_eV": 0.01, "reference_sites_in_r²SCAN": [{"neighbours": "4 N at 1.82 to 1.83 Å", "Bader_charge_e": 1.71}]}, {"line": "F 1s", "atom": "F2", "which": "the defect's own F", "neighbours_in_r²SCAN": "1 Be at 1.63 Å and 1 Ga at 1.97 Å", "Bader_charge_in_r²SCAN_e": -0.9, "against": "the line of F_N(+2) in the same crystal", "shift_eV": {"r²SCAN": -2.53, "HSE06": -2.64, "PBEsol": -2.37}, "agreement_between_methods": "The three methods agree on the sign. They span 0.27 eV, or 11% of their mean size.", "parts_in_r²SCAN_eV": {"initial_state": -2.94, "screening": 0.41}, "alignment_and_images_included_in_r²SCAN_eV": -1.04, "reference_sites_in_r²SCAN": [{"neighbours": "4 Ga at 2.19 to 2.28 Å", "Bader_charge_e": -0.83}]}, {"line": "N 1s", "atom": "N4", "which": "the N whose bonds the defect changes most, or one of several such, which is on or near a site of its own, 1.8 Å from the nearest part of the defect", "neighbours_in_r²SCAN": "1 Be at 1.75 Å and 3 Ga at 1.91 to 1.95 Å", "Bader_charge_in_r²SCAN_e": -1.74, "against": "the line of N in the perfect crystal", "shift_eV": {"r²SCAN": -0.81, "HSE06": -0.82, "PBEsol": -0.79}, "agreement_between_methods": "The three methods agree on the sign. They span 0.03 eV, or 4% of their mean size.", "parts_in_r²SCAN_eV": {"initial_state": -0.93, "screening": 0.12}, "alignment_and_images_included_in_r²SCAN_eV": -0.38, "reference_sites_in_r²SCAN": [{"neighbours": "4 Ga at 1.95 Å", "Bader_charge_e": -1.61}]}], "structure_in_r²SCAN": {"shape": "One Be lies 0.31 Å from a 4-fold site of Ga, with 1 F at 1.63 Å and 3 N at 1.75 to 1.82 Å. One F lies 0.88 Å from a 4-fold site of N, with 1 Be at 1.63 Å, 3 Ga at 1.97 to 2.49 Å and 2 N at 2.52 to 2.53 Å. Those two atoms are 1.63 Å apart.", "largest_force_eV_per_Å": 0.03, "triplet_above_the_closed_shell_at_this_structure_and_k_point_eV": 2.04, "nearest_and_most_shifted_atoms": {"columns": "atom, x, y and z (Å from the defect's middle), Bader charge (e), and initial-state shift (eV; Be 1s, F 1s, Ga 2p and N 1s) from its own site in the perfect crystal, or for one of the defect's own atoms from its reference", "rows": ["Be1 -0.576 0.330 0.473 +1.72 +0.15", "F2 0.577 -0.330 -0.473 -0.90 -2.94", "N3 -1.903 -0.647 -0.114 -1.74 -0.93", "N4 -0.395 1.969 -0.114 -1.74 -0.93", "N5 -0.323 0.183 2.271 -1.74 -0.68", "Ga6 1.232 -0.718 -2.293 +1.65 +0.26", "Ga7 2.843 -0.095 0.514 +1.15 -0.44", "Ga8 1.500 -2.422 0.513 +1.14 -0.45", "N9 -0.355 0.201 -2.833 -1.60 -0.41", "Ga10 -3.509 0.191 0.489 +1.61 -0.48", "Ga11 -1.924 2.940 0.488 +1.61 -0.49", "Ga12 -0.334 1.997 -2.059 +1.61 -0.36", "Ga13 -1.898 -0.715 -2.059 +1.61 -0.36", "Ga14 -0.313 1.975 3.023 +1.60 -0.39", "Ga15 -1.870 -0.718 3.027 +1.60 -0.39", "Ga16 1.244 2.823 0.482 +1.61 -0.41", "N17 2.892 0.173 2.479 -1.61 -0.53", "N18 1.297 -2.597 2.480 -1.61 -0.53", "N19 4.570 -0.787 -0.164 -1.61 -0.55", "N20 2.962 -3.579 -0.165 -1.62 -0.57"]}, "references": {"Be_Ga(-1)": "One Be lies on a 4-fold site of Ga, with 4 N at 1.82 to 1.83 Å.", "F_N(+2)": "One F lies on a 4-fold site of N, with 4 Ga at 2.19 to 2.28 Å."}, "primitive_cell_Å": ["3.1839 0.0000 0.0000", "-1.5920 2.7574 0.0000", "0.0000 0.0000 5.1846"], "supercell_matrix": [[3, -1, 1], [-2, -3, 2], [1, -2, -2]], "nearest_image_Å": 12.6}, "run_times": ["r²SCAN relaxation in VASP, with core levels and a triplet's single point, 3 runs (156 atoms): 1,068 to 1,382 s each on 16 vCPUs (AMD EPYC).", "r²SCAN relaxation of the perfect cell in VASP, with core levels (156 atoms): 701 s on 16 vCPUs (AMD EPYC).", "r²SCAN single point in VASP, and its Bader charges in critic2, 4 runs (156 atoms): 556 to 791 s each on 16 vCPUs (AMD EPYC, Intel Xeon).", "r²SCAN single points without a core hole and with each, in VASP, from a semilocal warm-up, 4 runs (156 atoms): 855 to 1,955 s each on 16 vCPUs (AMD EPYC, Intel Xeon).", "HSE06 single point without a core hole, in VASP, from a semilocal warm-up, 4 runs (156 atoms): 2,185 to 3,532 s each on 16 vCPUs (AMD EPYC, Intel Xeon).", "HSE06 single point with a core hole, in VASP, from a semilocal warm-up, 6 runs (156 atoms): 1,786 to 4,526 s each on 16 vCPUs (AMD EPYC, Intel Xeon).", "PBEsol single points without a core hole and with each, in VASP, from a semilocal warm-up, 4 runs (156 atoms): 486 to 1,329 s each on 16 vCPUs (AMD EPYC).", "PBEsol single point without a core hole, in VASP, from a semilocal warm-up (156 atoms): 181 s on 16 vCPUs (Intel Xeon)."]}